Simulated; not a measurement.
{"formula": "C14H9ClN2O2", "space_group": "P2_1", "property": "refractive index and optical absorption", "method": {"name": "r²SCAN+rVV10 by independent particles, moved to HSE06's gap, without excitons, local fields, phonons or spin–orbit coupling", "program": "dft", "known_error": "In our tests on three crystals of molecules or rare-gas atoms the refractive index was 6 to 9% too high, partly because their relaxed cells are denser than the measured ones."}, "notes": ["Local fields, which are strong in a molecule or a molecular ion, would lower the index most along its bonds, and can halve the birefringence, though they hardly changed a carbonate's.", "The onsets rest on HSE06's gap, which is too narrow in such crystals, and leave out excitons, which lower a real edge and so take back much of that error, or reverse it. In our two tests, that gap lay 0.3 and 0.4 eV above the measured edge of absorption.", "Coordinates of k are in the reciprocal axes of the conventional cell.", "The remaining notes are on the crystal's structure and ground state.", "In a crystal of molecules, the gap in r²SCAN+rVV10 was typically 35 to 45% narrower than by G₀W₀ in our tests."], "structure": {"cell": {"a": 6.236, "b": 4.945, "c": 18.701, "beta": 97.1}, "sites": [["C", "2a", 0, -0.0277, 0.1201], ["C", "2a", 0.0292, 0.6164, 0.2954], ["C", "2a", 0.0452, 0.7008, 0.5836], ["C", "2a", 0.0455, 0.3038, 0.2202], ["C", "2a", 0.073, 0.8243, 0.3488], ["C", "2a", 0.0902, 0.5, 0.6346], ["C", "2a", 0.0817, 0.7714, 0.0795], ["C", "2a", 0.1321, 0.0954, 0.1769], ["C", "2a", 0.1644, 0.2248, 0.452], ["C", "2a", 0.2857, 0.8528, 0.3842], ["C", "2a", 0.2974, 0.6963, 0.0957], ["C", "2a", 0.3281, 0.0541, 0.4364], ["C", "2a", 0.3484, 0.0184, 0.1917], ["C", "2a", 0.4316, 0.8183, 0.1511], ["H", "2a", -0.0202, 0.6752, 0.0356], ["H", "2a", 0.1663, 0.537, 0.8928], ["H", "2a", 0.1706, 0.8391, 0.5715], ["H", "2a", 0.199, 0.3802, 0.4926], ["H", "2a", 0.252, 0.4741, 0.6622], ["H", "2a", 0.3942, 0.5674, 0.3305], ["H", "2a", 0.402, 0.2551, 0.8375], ["H", "2a", 0.4526, 0.1175, 0.2344], ["H", "2a", 0.4908, 0.0751, 0.4638], ["O", "2a", 0.1728, 0.0728, 0.7357], ["O", "2a", 0.4488, 0.6929, 0.3698], ["N", "2a", 0.1613, 0.8631, 0.786], ["N", "2a", 0.1699, 0.4555, 0.2708], ["Cl", "2a", 0.402, 0.4448, 0.0455]], "relaxed_in": "r²SCAN+rVV10", "starting_structure": "a measured one from the Crystallography Open Database"}, "values": {"refractive_index_at_long_wavelengths": 1.86, "electronic_permittivity": 3.47, "refractive_index_at_589_nm": 1.94, "refractive_index_at_589_nm_by_polarisation": {"at 16° from c": 1.87, "along b": 1.95, "at 23° from a": 1.99}, "birefringence_at_long_wavelengths": 0.113, "birefringence_at_589_nm": 0.122, "abbe_number": 15, "onset_of_direct_absorption_at_1_per_μm_eV": 3.88, "onset_above_band_gap_eV": 0.06, "onset_of_direct_absorption_at_10_per_μm_eV": 3.89, "direct_absorption_at_589_nm_per_μm": 0, "efficiency_of_an_ideal_solar_cell_0.5_μm_thick_by_direct_absorption_percent": 0.1}, "ground_state": {"method": "r²SCAN+rVV10", "program": "dft", "energy_above_hull_meV_per_atom": 320, "magnetic_order": "none"}, "notes_on_the_results": {"notes": ["Every transition is moved up by 0.76 eV, which makes the least direct gap 3.88 eV, as in HSE06. The band gap in HSE06 is 3.82 eV, and without phonons nothing is absorbed between the two.", "The transition across r²SCAN+rVV10's least direct gap, at a point near k = (0.49, 0.46, −0.51), is weak: its Kane energy 2|p|²/m is 0.37 eV, as a mean over polarisations. Several states lie at each end, and the Kane energy is summed over those at one end. The first transition at that point whose mean Kane energy is 1 eV or more lies 0.36 eV higher. But absorption is strong just above that gap, so the transition across the least direct gap doesn't describe the edge.", "The polarisations' onsets lie close together: their spread, from where one reaches 1 per μm to where all do, is 0.04 eV.", "Up to 11 eV, the mean ε₂, smoothed by 0.1 eV, has 6 peaks, of which the lowest in energy and the most prominent are 3.2 at 4.3 eV, 6.2 at 4.8 eV, 3.5 at 5.6 eV and 2.4 at 6.4 eV.", "The remaining notes are on the crystal's structure and ground state.", "Its volume ends 7% smaller than in the measured structure from which it began. The calculation leaves out thermal and zero-point expansion."]}, "run_times": {"this_property": ["HSE06 single point with band energies (56 atoms, 12 k-points, bands at 10 k-points): 1.7 min on 16 vCPUs (Intel Xeon).", "r²SCAN+rVV10 single point with independent-particle optics (56 atoms, 32 k-points, 16-point k-mesh for the optics, 231 bands, k·p interpolation between the k-points): 36 s on 16 vCPUs (AMD EPYC).", "r²SCAN+rVV10 single point with independent-particle optics (56 atoms, 32 k-points, 1 k-point for the optics, 79 empty bands): 46 s on 16 vCPUs (Intel Xeon).", "Together these used 49 vCPU-minutes."]}}